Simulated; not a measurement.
{"material": "amorphous SiO₂/largely crystalline HfO₂ with an oxide layer of 50% Ga and 50% Yb", "family": "dipole layers between amorphous silica and largely crystalline hafnia", "design": {"dopant": "Ga", "codopant": "Yb", "share": 50}, "added_cations_1e14_per_cm2": {"Ga": 3.63, "Yb": 3.63}, "method": "Learned potentials made this structure. NEP89 quenched the two films, and PET-MAD relaxed them, and then, with every mass set to 25 u, melted the middle of the stack at 5000 K, held it at 3200 K for 4.5 ps, cooled it to 1400 K in 9 ps and then to 100 K, and relaxed it. r²SCAN in VASP at 420 eV (PAW, Γ point, dipole correction) then relaxed it for up to 12 steps, towards 0.12 eV/Å. Atoms tagged 0 stayed where the potentials put them, and those tagged 2 moved as one body. A threshold shift is the vacuum step of a blank, which is the same stack with a layer of HfO₂, less this stack's. The learned potential is poor for open 4f shells, so it melted Lu in place of Yb, and only the DFT relaxation tells the two apart. There Yb is trivalent, with its 4f electrons held in the core, so their levels are left out of the gap. Our DFT code has no PAW file of Eu, Gd or Yb with 4f in the core, so VASP calculated these cells. The undoped ones are our DFT code's.", "check_against_measurements": "This method missed its check: for six elements, differences between mean shifts were 0.32 V off, where 0.25 was allowed and predicting no change gives 0.44. That supports a large change's direction, and not its size. The other quantities are unchecked. No measured shift was compared for Ga. No measured shift was compared for Yb.", "limits": "There is no silicon channel, gate metal or fixed charge, and the layer was put at the interface by hand. The potentials have no explicit long-range electrostatics. PET-MAD's energies favour large dipoles more than r²SCAN's do, so it probably exaggerates differences between layers. The slab's free faces can set its gap. The melt's height is fixed by an assumed volume for each oxide, which the added thickness mostly repeats.", "note": "This is one small glass. Its step scatters from glass to glass by 0.6 to 1.2 V, depending on the layer, so only the mean of many is a prediction. A state's shares are of its weight inside VASP's PAW spheres, and another division would give other shares.", "zero_of_the_shifts": "The blank only adds HfO₂ to HfO₂, which should shift nothing, yet its vacuum step lies 0.26 ± 0.05 V from that of the stack with no layer, for an unknown cause. So the zero of these shifts is unsure by about that much, and those from the blank were mostly more negative than the measured ones.", "threshold_shift_of_all_cells_V": {"mean": 0.029, "standard_error": 0.077, "cells": 128, "mean_from_the_stack_with_no_layer": 0.294}, "r2SCAN": {"vacuum_step_hafnia_less_silica_eV": -0.897, "slab_gap_eV": 3.831, "highest_filled_state_shares": {"O": 0.94, "Si": 0.0, "Hf": 0.06, "Ga": 0.0, "Yb": 0.0}, "lowest_empty_state_shares": {"O": 0.37, "Si": 0.05, "Hf": 0.22, "Ga": 0.26, "Yb": 0.1}, "threshold_shift_V": -0.379, "largest_force_left_eV_per_angstrom": 0.402, "dopants": {"Ga": {"effective_coordination_number": 3.86, "oxygen_bond_angstrom": 1.865, "share_of_its_oxygens_on_Si": 0.43, "share_of_its_oxygens_on_Hf": 0.5}, "Yb": {"effective_coordination_number": 4.98, "oxygen_bond_angstrom": 2.191, "share_of_its_oxygens_on_Si": 0.58, "share_of_its_oxygens_on_Hf": 0.68}}, "Si_O_Si_bridges": 40, "oxygens_on_one_Si": 16, "O_O_bonds": 0}, "structure_from_the_learned_potentials": {"cell_angstrom": [10.5, 10.5, 29.0], "elements": "O O O O O O Si O Si Si Si O O O O O Si Si Si O O O O O O Si Si Si O O O Si O O O O Si O O O O Si O O O O Si Si O O Si Si O O Si O O O O O Si Si Si Si O O O Si O O O Si O O Hf O O Hf Hf Hf O O O Hf O O O O Hf O O O Hf O O Hf O O O O Hf O Hf O O Hf O O O O O O Hf Hf Hf O Hf Hf O O O Hf Hf O Hf O O O Hf O Hf O O O O O O O O Hf Hf O O Hf O Ga O Ga O Yb O O Yb Ga Yb O O O O O O Ga Yb O", "tags": "01000110010010111010110110011101111010000110111101110000110000011010101022221112112112212212212122211122122221112211111112221112121121212122221111111111111111111111", "positions_angstrom": [[2.609, 7.785, 8.369], [6.937, 6.009, 12.526], [5.663, 5.964, 8.586], [4.306, 8.141, 6.421], [8.296, 1.01, 6.258], [7.824, 8.433, 12.049], [9.737, 1.859, 13.807], [8.242, 5.737, 7.581], [5.286, 4.387, 8.52], [0.31, 4.113, 12.151], [10.488, 8.053, 6.535], [6.395, 3.799, 7.511], [0.781, 1.859, 9.916], [2.153, 3.563, 5.801], [5.212, 3.716, 9.985], [1.294, 9.808, 9.468], [2.981, 5.046, 13.464], [8.825, 5.439, 6.095], [1.306, 8.21, 9.214], [3.838, 4.085, 7.858], [4.261, 1.296, 9.755], [2.514, 9.118, 12.715], [0.274, 1.742, 6.091], [6.484, 10.489, 10.502], [5.377, 7.757, 11.37], [6.728, 1.001, 6.588], [0.624, 3.317, 6.335], [4.102, 1.641, 13.267], [7.591, 6.894, 9.956], [9.648, 10.484, 10.836], [6.477, 1.127, 8.216], [5.523, 0.397, 9.289], [8.102, 1.924, 13.978], [8.82, 7.086, 14.615], [3.003, 4.388, 14.99], [6.797, 8.0, 7.605], [1.058, 3.377, 9.458], [1.538, 8.068, 6.017], [9.853, 0.628, 8.286], [2.889, 5.972, 6.346], [6.051, 10.086, 6.164], [1.714, 7.766, 12.301], [1.842, 4.164, 12.708], [4.785, 4.361, 5.441], [3.857, 2.573, 11.982], [2.616, 3.486, 9.877], [3.956, 2.752, 10.398], [0.142, 0.426, 9.656], [9.567, 6.902, 5.797], [0.274, 4.335, 10.532], [10.192, 6.507, 13.989], [6.89, 7.229, 11.422], [9.976, 4.324, 5.765], [4.895, 9.647, 8.486], [7.15, 6.618, 8.398], [6.222, 2.207, 5.604], [0.323, 7.781, 13.144], [1.394, 7.545, 10.713], [7.487, 4.775, 5.332], [0.604, 3.731, 7.89], [3.409, 4.463, 6.324], [5.507, 8.925, 7.167], [6.265, 3.812, 5.89], [5.903, 5.767, 13.756], [5.14, 0.439, 12.822], [0.049, 7.833, 8.187], [10.227, 2.93, 15.004], [2.859, 7.511, 6.786], [10.172, 2.652, 12.447], [9.984, 9.557, 6.186], [10.259, 0.349, 13.936], [9.77, 0.587, 6.679], [8.76, 3.65, 21.654], [1.767, 8.901, 21.661], [7.01, 10.315, 22.139], [3.51, 1.255, 23.668], [10.34, 7.681, 19.277], [0.242, 0.696, 18.349], [6.501, 0.809, 14.694], [5.262, 2.402, 23.242], [8.603, 4.434, 17.463], [5.024, 9.92, 15.037], [3.515, 8.946, 23.619], [6.866, 0.844, 18.323], [4.922, 7.316, 17.798], [1.763, 6.179, 21.851], [7.013, 6.506, 23.663], [1.893, 9.731, 18.094], [7.012, 5.064, 22.138], [1.762, 3.651, 21.657], [0.983, 1.06, 16.453], [5.265, 3.648, 21.655], [3.511, 10.314, 22.143], [2.048, 6.82, 17.972], [8.762, 8.899, 21.657], [4.758, 8.302, 16.099], [0.013, 6.505, 23.666], [5.26, 0.927, 21.854], [7.012, 1.256, 23.664], [6.502, 4.81, 14.936], [1.502, 3.624, 19.447], [3.412, 4.595, 19.902], [8.761, 2.402, 23.239], [3.513, 3.697, 23.613], [6.75, 1.998, 16.389], [1.764, 7.65, 23.243], [1.762, 0.929, 21.853], [0.011, 1.257, 23.666], [3.514, 6.504, 23.664], [2.615, 6.574, 12.979], [0.018, 4.864, 20.018], [3.577, 7.41, 19.921], [0.012, 10.316, 22.142], [3.512, 5.064, 22.137], [8.766, 8.803, 19.577], [7.135, 7.751, 19.383], [5.463, 3.666, 19.548], [5.298, 8.574, 19.52], [6.988, 4.898, 20.031], [3.456, 2.056, 16.651], [5.25, 9.881, 17.752], [5.263, 7.651, 23.239], [1.762, 2.402, 23.241], [0.011, 8.947, 23.617], [3.472, 0.65, 18.262], [3.683, 10.037, 19.991], [2.029, 1.695, 19.144], [8.762, 0.926, 21.851], [1.712, 8.369, 19.555], [5.26, 8.899, 21.654], [1.714, 2.881, 15.9], [6.87, 10.208, 19.989], [5.263, 6.176, 21.849], [7.318, 2.528, 19.224], [7.01, 8.948, 23.614], [7.683, 9.827, 15.316], [7.012, 3.699, 23.615], [5.018, 1.811, 18.876], [0.009, 3.698, 23.612], [0.012, 5.066, 22.139], [8.763, 7.651, 23.242], [8.763, 6.178, 21.851], [1.558, 3.956, 17.488], [8.756, 4.017, 19.34], [4.575, 5.034, 13.134], [8.039, 9.831, 10.981], [0.206, 8.785, 15.992], [3.697, 6.055, 18.567], [0.725, 6.065, 15.166], [4.626, 8.88, 12.923], [0.097, 10.093, 20.049], [2.701, 1.346, 14.04], [4.849, 3.579, 16.032], [1.37, 7.317, 16.349], [8.204, 3.66, 15.658], [2.848, 8.326, 15.648], [5.373, 7.216, 14.431], [5.134, 2.364, 14.3], [4.882, 4.646, 17.88], [9.967, 5.264, 12.951], [8.769, 10.408, 18.128], [9.093, 8.804, 15.173], [1.571, 10.135, 14.762], [10.149, 2.477, 19.037]]}, "structure_after_r2SCAN": {"cell_angstrom": [10.5, 10.5, 29.0], "elements": "O O O O O O Si O Si Si Si O O O O O Si Si Si O O O O O O Si Si Si O O O Si O O O O Si O O O O Si O O O O Si Si O O Si Si O O Si O O O O O Si Si Si Si O O O Si O O O Si O O Hf O O Hf Hf Hf O O O Hf O O O O Hf O O O Hf O O Hf O O O O Hf O Hf O O Hf O O O O O O Hf Hf Hf O Hf Hf O O O Hf Hf O Hf O O O Hf O Hf O O O O O O O O Hf Hf O O Hf O Ga O Ga O Yb O O Yb Ga Yb O O O O O O Ga Yb O", "tags": "01000110010010111010110110011101111010000110111101110000110000011010101022221112112112212212212122211122122221112211111112221112121121212122221111111111111111111111", "positions_angstrom": [[2.609, 7.785, 8.369], [6.87, 5.947, 12.376], [5.663, 5.964, 8.586], [4.306, 8.141, 6.421], [8.296, 1.01, 6.258], [7.748, 8.475, 12.034], [9.57, 1.467, 13.63], [8.242, 5.737, 7.581], [5.286, 4.387, 8.52], [0.054, 3.828, 12.146], [10.488, 8.053, 6.535], [6.395, 3.799, 7.511], [0.874, 1.804, 9.86], [2.153, 3.563, 5.801], [5.147, 3.736, 9.992], [1.26, 9.757, 9.529], [2.872, 4.906, 13.269], [8.825, 5.439, 6.095], [1.295, 8.179, 9.195], [3.838, 4.085, 7.858], [4.161, 1.395, 9.583], [2.003, 8.918, 12.732], [0.274, 1.742, 6.091], [6.389, 10.65, 10.549], [5.328, 7.736, 11.269], [6.728, 1.001, 6.588], [0.624, 3.317, 6.335], [3.72, 1.426, 13.012], [7.606, 6.935, 9.935], [9.575, 10.498, 10.803], [6.477, 1.127, 8.216], [5.449, 0.454, 9.276], [7.933, 1.574, 13.637], [8.635, 6.947, 14.499], [2.963, 4.194, 14.761], [6.797, 8.0, 7.605], [0.974, 3.365, 9.463], [1.538, 8.068, 6.017], [9.853, 0.628, 8.286], [2.889, 5.972, 6.346], [6.051, 10.086, 6.164], [1.438, 7.504, 12.199], [1.562, 4.155, 12.648], [4.785, 4.361, 5.441], [3.572, 2.573, 11.876], [2.51, 3.652, 9.854], [3.827, 2.812, 10.315], [0.133, 0.406, 9.663], [9.567, 6.902, 5.797], [0.007, 4.152, 10.54], [9.895, 6.166, 13.889], [6.846, 7.249, 11.375], [9.976, 4.324, 5.765], [4.895, 9.647, 8.486], [7.15, 6.618, 8.398], [6.222, 2.207, 5.604], [-0.024, 7.168, 12.744], [1.355, 7.369, 10.591], [7.487, 4.775, 5.332], [0.604, 3.731, 7.89], [3.409, 4.463, 6.324], [5.507, 8.925, 7.167], [6.265, 3.812, 5.89], [5.771, 5.606, 13.527], [4.298, 0.101, 12.315], [0.049, 7.833, 8.187], [10.035, 2.508, 14.844], [2.859, 7.511, 6.786], [10.149, 2.267, 12.332], [9.984, 9.557, 6.186], [10.006, -0.089, 13.834], [9.77, 0.587, 6.679], [8.624, 3.476, 21.327], [1.631, 8.727, 21.334], [6.875, 10.141, 21.812], [3.375, 1.081, 23.341], [10.21, 7.525, 18.962], [0.108, 0.55, 18.104], [6.364, 0.582, 14.525], [5.126, 2.228, 22.915], [8.47, 4.18, 17.12], [4.85, 9.729, 14.632], [3.38, 8.772, 23.292], [6.743, 0.669, 18.04], [4.811, 7.123, 17.523], [1.628, 6.006, 21.524], [6.877, 6.332, 23.336], [1.779, 9.548, 17.802], [6.876, 4.891, 21.811], [1.627, 3.478, 21.33], [0.887, 0.876, 16.259], [5.129, 3.474, 21.328], [3.376, 10.14, 21.816], [1.914, 6.624, 17.716], [8.626, 8.725, 21.33], [4.738, 8.166, 15.866], [-0.122, 6.332, 23.339], [5.125, 0.754, 21.527], [6.877, 1.082, 23.337], [6.338, 4.547, 14.635], [1.363, 3.46, 19.133], [3.287, 4.427, 19.599], [8.625, 2.229, 22.912], [3.378, 3.523, 23.286], [6.614, 1.808, 16.096], [1.629, 7.476, 22.916], [1.627, 0.755, 21.526], [-0.124, 1.083, 23.339], [3.378, 6.33, 23.337], [2.561, 6.493, 12.874], [-0.127, 4.698, 19.697], [3.447, 7.254, 19.622], [-0.124, 10.142, 21.815], [3.377, 4.891, 21.81], [8.639, 8.635, 19.259], [6.993, 7.612, 19.085], [5.344, 3.469, 19.237], [5.156, 8.404, 19.226], [6.858, 4.714, 19.71], [3.325, 1.834, 16.361], [5.133, 9.712, 17.433], [5.127, 7.478, 22.912], [1.627, 2.228, 22.914], [-0.124, 8.773, 23.29], [3.318, 0.49, 17.989], [3.569, 9.874, 19.682], [1.905, 1.532, 18.878], [8.626, 0.752, 21.524], [1.584, 8.188, 19.257], [5.125, 8.726, 21.328], [1.582, 2.665, 15.589], [6.737, 10.048, 19.681], [5.127, 6.003, 21.522], [7.189, 2.36, 18.905], [6.874, 8.774, 23.287], [7.487, 9.605, 15.187], [6.877, 3.525, 23.288], [4.896, 1.634, 18.564], [-0.126, 3.524, 23.286], [-0.124, 4.892, 21.812], [8.627, 7.478, 22.915], [8.627, 6.004, 21.524], [1.47, 3.747, 17.189], [8.619, 3.842, 19.025], [4.45, 4.917, 12.836], [7.926, 9.916, 10.984], [0.124, 8.533, 15.664], [3.573, 5.86, 18.274], [0.544, 5.795, 14.98], [4.205, 8.592, 12.757], [-0.028, 9.911, 19.745], [2.326, 1.316, 13.885], [4.752, 3.32, 15.745], [1.261, 7.101, 16.079], [8.121, 3.513, 15.279], [2.815, 8.119, 15.434], [5.242, 7.0, 14.26], [4.918, 1.979, 14.009], [4.754, 4.422, 17.572], [9.532, 4.723, 13.121], [8.65, 10.273, 17.856], [9.024, 8.773, 14.724], [1.526, 9.898, 14.72], [10.025, 2.323, 18.767]]}, "run_times": ["melt and quench of 2 cells with the learned potential PET-MAD, 64 runs (164 atoms): 2,583 to 5,877 s each on 4 vCPUs (AMD EPYC, Intel Xeon).", "r²SCAN relaxation in VASP, 128 runs (164 atoms): 961 to 6,635 s each on 16 vCPUs (AMD EPYC, Intel Xeon).", "HSE06 single point in VASP, 4 runs (164 atoms): 1,147 to 1,885 s each on 16 vCPUs (AMD EPYC, Intel Xeon)."]}